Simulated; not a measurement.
{"formula": "NbPdSi", "space_group": "P2_1/m", "property": "orbital make-up of the electronic states", "method": {"name": "r²SCAN, with Löwdin's projections of the states", "program": "our DFT code", "known_error": "In our tests on 61 crystals, our DFT code and VASP agreed within 0.05 eV on a centre and 1 point on a share nine times in ten, but another choice of orbitals often changes a share by 10 to 60% of itself, and typically moves a centre by 0.1 eV, or by 0.3 for an early metal's d and 0.7 for a metal's p."}, "notes": ["Our DFT code projects the states on free atoms' orbitals, made orthogonal by Löwdin's method, and our own script averages over energy, so counts and shares are approximate.", "A shell's centre is the mean energy of the middle 80% of its filled states, over all its element's atoms, and its marks are the means around their 10% and 90% points. Its count includes its share of the bonds, so a formally empty shell has one too.", "Energies are from the Fermi level, and states are counted down to −12 eV, or −17 for Nb 4d and Si 3p. A shell may have gaps between its marks, so its centre is a mean and needn't be a level. Weight in a distant band can pull a mark far out, and the centre too.", "Densities of states are of both spins, and are converged to about 5%, except beside narrow peaks and in dips. Those at the Fermi level are averaged over about 0.1 eV, so beside a steep edge they take in its tail.", "The rest of the states lies in shells that aren't named, such as most elements' outer s, or in no orbital, as between the atoms. Most metals' empty p shells aren't projected on, so their neighbours' counts and shares take in part of that weight."], "caution": "The crystal's structure or ground state is in some doubt; see the notes after the results.", "values": {"filled_shells": {"Nb 4d": {"electrons_per_atom": 4.3, "centre_eV": -2.58, "lower_mark_eV": -6.5, "upper_mark_eV": -0.4}, "Pd 4d": {"electrons_per_atom": 9.2, "centre_eV": -4.46, "lower_mark_eV": -6.2, "upper_mark_eV": -2.2}, "Si 3p": {"electrons_per_atom": 2.9, "centre_eV": -4.05, "lower_mark_eV": -6.5, "upper_mark_eV": -1.4}}, "states_at_the_fermi_level_per_eV_per_atom": 0.5, "mean_states_per_eV_per_atom_in_ranges_from_the_fermi_level": {"−1.5 to 0 eV": 0.48, "−0.3 to 0 eV": 0.51, "0 to 0.3 eV": 0.54, "0 to 1.5 eV": 0.64}, "shares_at_the_fermi_level_percent": {"Nb 4d": 66, "Pd 4d": 18, "Si 3p": 10, "the rest": 6}, "states_at_the_fermi_level_per_eV_per_atom_of_its_element": {"Nb 4d": 0.99, "Pd 4d": 0.27, "Si 3p": 0.14}}, "structure": {"cell": {"a": 6.505, "b": 3.753, "c": 11.152, "beta": 89.96}, "sites": [["Nb", "2e", 0.0237, 0.25, 0.2092], ["Nb", "2e", 0.5308, 0.25, 0.1092], ["Nb", "2e", 0.6357, 0.25, 0.4295], ["Pd", "2e", 0.0152, 0.25, 0.5899], ["Pd", "2e", 0.1515, 0.25, 0.9597], ["Pd", "2e", 0.6273, 0.25, 0.703], ["Si", "2e", 0.2316, 0.25, 0.4102], ["Si", "2e", 0.269, 0.25, 0.7488], ["Si", "2e", 0.7653, 0.25, 0.9085]], "relaxed_in": "r²SCAN", "starting_structure": "a calculated one from the Alexandria database"}, "ground_state": {"method": "r²SCAN", "program": "our DFT code", "energy_above_hull_meV_per_atom": 34, "magnetic_order": "none"}, "notes_on_the_results": {"notes": ["Within 1.5 eV of the Fermi level the density of states, per eV and atom and averaged over about 0.1 eV, is highest (0.82) at +1.30 eV. Within 1.5 eV of the Fermi level it is lowest (0.33) at −1.05 eV.", "The remaining notes are on the crystal's structure and ground state.", "The crystal lies 34 meV per atom above another structure of this formula, one from the Materials Project in space group Pnma."]}, "run_times": {"this_property": ["Our DFT code, r²SCAN single point with density of states (18 atoms, 240 k-points, 1,080-point k-mesh for the density of states): 2.2 min on 16 vCPUs (Intel Xeon)."]}}